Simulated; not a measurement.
{"formula": "MnFeCo2", "space_group": "P4/mmm", "property": "surface energy and work function", "of": {"face": "(1 0 0)", "terminations": ["MnFe, with 2 Co at 1.42 Å beneath it as cut", "2 Co, with MnFe at 1.42 Å beneath it as cut"]}, "method": {"name": "r²SCAN on a slab", "program": "dft", "known_error": "In our r²SCAN tests on four faces of Fe and Ni, work functions were 0.25 to 1.0 eV too low, and Fe's mean surface energy matched measurement; other magnets' are untested."}, "notes": ["The slab was started in the crystal's magnetic order, and no other was tried at the face.", "The surface stress is rough: in our test on one face of a metal, it went from 0.8 to 1.9 N/m with the mesh and the thickness.", "The moments are sizes, for each element's outermost atoms, however deep those lie. Each is within a sphere whose radius is about 0.4 of its atom's shortest bond, so a change in that bond at the face changes the value by that alone.", "The slab's two sides differ, so its energy and stress are their means, and any pair of numbers is in the order of the terminations.", "The slab is bare and stoichiometric. A learned potential (PET-OMat) chose its cut and starting positions, from which r²SCAN relaxed it, with its middle held. A reconstruction may have been missed, and no other thickness was tried.", "The remaining notes are on the crystal's structure and ground state.", "r²SCAN puts the magnetic metals Cr, Fe and Co too low in energy beside many of their compounds, so one that has been made can seem unstable, most of all where that element is among its competing phases.", "r²SCAN can give a metal moments that are too large, or that the real one lacks, and can choose the wrong order."], "values": {"mean_surface_energy_J_per_m2": 2.53, "work_function_eV": [3.68, 3.94], "mean_tensile_surface_stress_averaged_over_directions_N_per_m": 1.4, "outer_atoms_move_out_from_slab_middle_A": [{"Mn": 0.09, "Fe": -0.06}, {"Co": 0.02}], "moment_within_spheres_of_topmost_atoms_μB": [{"Mn": 3.91, "Fe": 3.23, "Co": 1.83}, {"Mn": 3.46, "Fe": 2.93, "Co": 2.09}], "their_moment_within_spheres_in_the_crystal_μB": [{"Mn": 3.25, "Fe": 2.96, "Co": 1.74}, {"Mn": 3.25, "Fe": 2.96, "Co": 1.74}]}, "structure": {"cell": {"a": 2.845, "c": 5.706}, "sites": [["Mn", "1a", 0, 0, 0], ["Fe", "1b", 0, 0, 0.5], ["Co", "2h", 0.5, 0.5, 0.2588]], "relaxed_in": "r²SCAN", "starting_structure": "a guess, made by putting other elements into another crystal's structure, and relaxing or resizing it with learned potentials", "slab": {"atoms": 16, "thickness_A": 11.4, "surface_cell": {"a": 2.84, "b": 5.71, "gamma": 90.0}}}, "ground_state": {"method": "r²SCAN", "program": "dft", "energy_above_hull_meV_per_atom": 19, "magnetic_order": "ferromagnetic"}, "notes_on_the_results": {"notes": ["The cut breaks 24.6 Fe–Co (2.44 Å), 24.6 Mn–Co (2.50 Å), 12.3 Co–Co (2.84 Å), 6.2 Fe–Fe (2.84 Å) and 6.2 Mn–Mn (2.84 Å) bonds per nm², for the two new faces together."]}, "run_times": {"this_property": ["The learned potential PET-OMat, first guess at the structure, which DFT may not use (4 atoms): 8 s on 4 vCPUs (AMD EPYC).", "The learned potential PET-OMat, screening and relaxations of candidate slabs, 3 runs (at most 96 atoms): from 22 s (1 face) to 96 s (14 faces) on 16 vCPUs (AMD EPYC), summing to 2.8 min.", "r²SCAN relaxation in a fixed cell, 4 runs (spin-polarised, cell with vacuum): from 24 s (12 atoms, 169 k-points, 4 steps) to 1.8 min (20 atoms, 78 k-points, 5 steps) on 16 vCPUs (AMD EPYC), summing to 4.8 min.", "r²SCAN single point, 5 runs (spin-polarised): from 28 s (12 atoms, 361 k-points, cell with vacuum) to 2.0 min (40 atoms, 95 k-points, cell with vacuum) on 16 vCPUs (AMD EPYC), summing to 5.4 min.", "r²SCAN single point, 3 runs (4 atoms, spin-polarised): from 30 s (4,332 k-points) to 51 s (4,446 k-points) on 4 vCPUs (AMD EPYC), summing to 2.1 min.", "Together these used 3.6 vCPU-hours.", "These runs were for 4 cuts of its faces together."]}}